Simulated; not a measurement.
{"what": "The least recoil energy that knocks N off a surface, as in sputtering and in the ion step of plasma atomic layer etching", "surface": "GaN(0001), with three F for every four top Ga atoms", "kick": "It's given to the N atom, along the outward normal.", "series": "Other records change the material, its ending, the modifier, its coverage, the kicked atoms or the angle.", "method": "Born–Oppenheimer molecular dynamics in plane-wave PAW DFT, with r²SCAN in VASP, a cutoff of 400 eV and no dipole correction. It has Γ alone, Gaussian smearing of 0.08 eV, whose free energy it follows, and the PAW files F, Ga_d, H and N.", "search": "The kicked atoms are given one common velocity, and the rest start still, at 0 K. Velocity Verlet moves them on VASP's forces, with no thermostat and a time step that keeps each move under about 0.1 Å. As bonds stretch, the electrons are solved again from spin-polarised starts, and a lower state is taken. A trial near the threshold then goes back to about where that state became the lower. The energy that it still gains is added to the outward motion of the kicked atoms and their ligands. A trial ends once the leading atom has turned back, or has come clear, with whatever it carries, by 2.5 Å more than the covalent radii's sum and at least 4 Å, or by 0.8 Å less once it's over the whole slab and pulled by under 0.2 eV/Å. One that does neither in 1.6 ps or 700 steps, or that nears the slab's next image, counts as not leaving. One that is clear counts as leaving if it has energy to spare. That is its kinetic energy along the normal, less the binding that remains and the numerical drift of the total energy, of which a hot molecule, or one with atoms that weren't kicked, is charged only its rise's share. The binding comes from the slab and the fragment calculated apart, each neutral and as it stands. Kicks are tried until one that takes it off and one that doesn't lie within 6%. That assumes that a stronger kick never does less, which can fail where the atom runs into others or can take them with it. Where that seemed likely, a weaker kick was tried too.", "limits": "This is one site and one direction, and counts only the first flight. What leaves is taken to be neutral, and the electrons stay in their lowest state that was found. Their total spin is free to change, which a real flight may be too quick for, and would then cost more. There are no vibrations, which would spread the threshold, and no spin–orbit coupling, which would lower it for a heavy open-shell atom. It isn't the ion energy at which sputtering begins, since an ion passes on only part of its energy, and that has to be turned outwards.", "check_against_measurements": "Three thresholds in r²SCAN were checked against electron-beam damage. A threshold's largest part is the energy to free an atom, which was checked by 24 elements' cohesive energies, without zero-point or spin–orbit terms. In r²SCAN those are a mean of 0.36 eV (6%) off, and the differences between elements 0.51 eV (25%), of which 94% have the right sign. The three thresholds meet the marks that were set beforehand, and those differences miss theirs, of 20%. Neither check has a surface of this sort, so it's unchecked.", "slab": "Ga₄₈F₉H₉N₄₈, over 105 Å². The slab was cut from the bulk crystal, with 4 bilayers, and H on three in four of the back's N atoms, which fills its bands. The lowest 2 bilayers and those H are held. The top's arrangement is the lowest in DFT of several that annealing with the learned potential PET-MAD-S proposed. The slab is undoped, so the field of the crystal's spontaneous polarisation isn't screened by carriers. In the pattern that was calculated for this cell, two F in three lean into uneven bridges. Its lattice is r²SCAN+rVV10's, from our DFT code. Its free atoms were relaxed in r²SCAN in VASP, to a largest force of 0.04 eV/Å.", "threshold_in_r²SCAN": {"eV": 11.1, "between_eV": [10.84, 11.44], "found": "as the middle of those two kicks, to within 2.7%", "the_N_leaves_just_above_it_as": "N", "ratio_to_the_frozen_removal_energy": 1.28}, "the_kicked_atoms": {"about": "In r²SCAN, before the kick. Bonds are judged by distance, up to 1.25 times the covalent radii's sum, but none is counted between a compound's cations, and only one for an H on a non-metal. Bader's charges scatter by about 0.1 e between like atoms.", "kicked_mass_Da": 14.0, "depth_of_the_N_under_the_highest_atom_Å": 2.34, "bonds_to_the_rest_Å": {"N–Ga": [1.95, 1.96, 1.98, 2.0]}, "Bader_charges_e": {"the_kicked_N": -1.55, "mean_of_the_atoms_that_hold_it": {"Ga": 1.7}}, "the_slab's_gap_on_these_k_points_eV": 2.51}, "frozen_removal_energy": {"about": "The energy to take the kicked atoms far away with every atom frozen, theirs and the slab's, as single points on the r²SCAN structure. The slab and the free atoms are each neutral, and each the lowest that a few starting spins led to. The other methods start from r²SCAN's electronic states, and only rVV10 has long-range dispersion. Nothing relaxes, so it's more than a desorption energy.", "eV": {"r²SCAN": 8.7, "r²SCAN+rVV10": 8.82, "PBEsol": 9.02, "RPBE": 7.98, "HSE06": 8.79}, "the_methods": "agree that it costs energy", "spread_eV": 1.04, "spread_%_of_r²SCAN's": 11.9, "moments_in_r²SCAN_μB": {"free N": 3, "the slab that is left": 1.0}}, "trials_in_r²SCAN": [{"kick_eV": 10.84, "outcome": "the N turned back", "after_fs": 70, "steps_calculated": 45, "highest_rise_Å": 3.0, "gained_by_changes_of_spin_state_eV": 0.61, "drift_of_the_total_energy_%_of_the_kick": 0.6}, {"kick_eV": 11.44, "outcome": "N leaves", "after_fs": 86, "steps_calculated": 58, "highest_rise_Å": 4.48, "kinetic_energy_along_the_normal_eV": 0.58, "binding_that_remains_eV": 0.07, "spare_eV": 0.44, "gained_by_changes_of_spin_state_eV": 0.09, "drift_of_the_total_energy_%_of_the_kick": 0.6}, {"kick_eV": 12.48, "outcome": "N leaves", "after_fs": 66, "steps_calculated": 58, "highest_rise_Å": 4.67, "kinetic_energy_along_the_normal_eV": 1.85, "binding_that_remains_eV": 0.04, "spare_eV": 1.74, "gained_by_changes_of_spin_state_eV": 0.1, "drift_of_the_total_energy_%_of_the_kick": 0.6}], "the_slowest_flight_that_left": {"about": "In r²SCAN, after the kick of 11.44 eV. The rise, the kinetic energy and the pull are along the normal, for the centre of mass of the kicked atoms with any ligands that hung on them, less any that have broken away. Their moment is that within the PAW spheres, which hold only part of it.", "columns": ["fs", "rise_Å", "kinetic_energy_eV", "the_cell's_potential_energy_eV", "pull_back_eV_per_Å", "moment_μB"], "rows": [[4.37, 0.54, 10.24, 1.22, 3.4, 0.0], [9.12, 1.07, 8.11, 3.28, 4.83, 0.0], [13.68, 1.51, 5.61, 5.52, 5.5, 0.11], [20.43, 2.04, 3.51, 7.08, 3.84, 0.99], [29.15, 2.56, 1.77, 8.06, 2.69, 1.4], [40.68, 3.04, 0.99, 8.38, 0.63, 1.71], [56.39, 3.57, 0.76, 8.77, 0.29, 1.84], [71.01, 4.03, 0.65, 9.11, 0.21, 1.89]], "hardest_pull_eV_per_Å": 6.41, "at_a_rise_of_Å": 1.43, "as_N_comes_clear": {"angle_from_the_normal_deg": 34, "kinetic_energy_of_its_sideways_motion_eV": 0.27, "kinetic_energy_of_the_slab_eV": 1.36, "largest_move_of_an_atom_of_the_slab_Å": 1.57}}, "least_energy_of_a_particle_that_could_give_the_kick": {"about": "By the kinematics of one elastic head-on collision, from the r²SCAN threshold. They hold only for one direct hit from behind the atom, as by an electron that has crossed a thin foil, and aren't thresholds for a plasma's ions.", "an_ion_eV": {"He": 16.1, "Ne": 11.5, "Ar": 14.5, "Kr": 22.7, "Xe": 32.0}, "an_electron_keV": 66.8}, "tests_of_the_method": {"The frozen removal energy in r²SCAN on a shifted 2×2 mesh": {"eV": 8.95, "difference_eV": 0.25, "difference_%": 2.8}}, "structure": {"about": "In Å, with atoms counted from 0.", "cell": [[11.006, 0.0, 0.0], [-5.503, 9.531, 0.0], [0.0, 0.0, 25.2]], "symbols": ["N", "N", "N", "N", "N", "N", "N", "N", "N", "N", "N", "N", "Ga", "Ga", "Ga", "Ga", "Ga", "Ga", "Ga", "Ga", "Ga", "Ga", "Ga", "Ga", "N", "N", "N", "N", "N", "N", "N", "N", "N", "N", "N", "N", "Ga", "Ga", "Ga", "Ga", "Ga", "Ga", "Ga", "Ga", "Ga", "Ga", "Ga", "Ga", "N", "N", "N", "N", "N", "N", "N", "N", "N", "N", "N", "N", "Ga", "Ga", "Ga", "Ga", "Ga", "Ga", "Ga", "Ga", "Ga", "Ga", "Ga", "Ga", "N", "N", "N", "N", "N", "N", "N", "N", "N", "N", "N", "N", "Ga", "Ga", "Ga", "Ga", "Ga", "Ga", "Ga", "Ga", "Ga", "Ga", "Ga", "Ga", "H", "H", "H", "H", "H", "H", "H", "H", "H", "F", "F", "F", "F", "F", "F", "F", "F", "F"], "positions": [[-0.917, 4.766, 2.953], [-0.921, 7.943, 3.02], [-3.667, 9.528, 3.02], [1.836, 3.18, 3.02], [1.836, 6.351, 3.02], [4.586, 1.588, 2.953], [4.582, 4.766, 3.02], [4.586, 7.943, 2.953], [7.339, 0.003, 3.02], [7.339, 3.174, 3.02], [-3.667, 6.357, 3.02], [10.085, 1.588, 3.02], [-1.795, 6.286, 3.603], [3.708, 0.068, 3.603], [0.917, 1.588, 3.64], [0.838, 4.766, 3.603], [0.917, 7.943, 3.64], [3.708, 3.109, 3.603], [3.708, 6.422, 3.603], [3.708, 9.463, 3.603], [6.341, 1.588, 3.603], [6.42, 4.766, 3.64], [6.341, 7.943, 3.603], [-1.795, 3.245, 3.603], [-1.834, 6.354, 5.559], [3.668, 0.0, 5.559], [0.917, 1.588, 5.559], [0.917, 4.766, 5.559], [0.917, 7.943, 5.559], [3.668, 3.177, 5.559], [3.668, 6.354, 5.559], [9.171, 0.0, 5.559], [6.42, 1.588, 5.559], [6.42, 4.766, 5.559], [-4.586, 7.943, 5.559], [-1.834, 3.177, 5.559], [-0.917, 4.766, 6.197], [-0.917, 7.943, 6.197], [1.834, 0.0, 6.197], [1.834, 3.177, 6.197], [1.834, 6.354, 6.197], [4.586, 1.588, 6.197], [4.586, 4.766, 6.197], [4.586, 7.943, 6.197], [7.337, 0.0, 6.197], [7.337, 3.177, 6.197], [-3.668, 6.354, 6.197], [-0.917, 1.588, 6.197], [-0.935, 4.746, 8.126], [-0.888, 7.937, 8.124], [1.83, 0.002, 8.157], [1.825, 3.149, 8.125], [1.834, 6.359, 8.157], [4.612, 1.595, 8.126], [4.57, 4.785, 8.124], [4.586, 7.942, 8.192], [1.832, 9.529, 8.19], [7.337, 3.177, 8.157], [-3.677, 6.377, 8.124], [-0.914, 1.59, 8.191], [-1.834, 6.354, 8.72], [3.69, 0.0, 8.725], [0.926, 1.582, 8.847], [0.906, 4.747, 8.725], [0.919, 7.932, 8.846], [3.669, 3.177, 8.72], [3.659, 6.351, 8.84], [9.172, 0.0, 8.849], [6.422, 1.599, 8.84], [6.409, 4.784, 8.731], [-4.577, 7.949, 8.84], [9.161, 3.182, 8.84], [-1.834, 6.355, 10.627], [3.787, 0.0, 10.624], [0.967, 1.562, 10.852], [0.858, 4.662, 10.625], [0.916, 7.887, 10.85], [3.668, 3.178, 10.627], [3.621, 6.324, 10.845], [9.171, 0.0, 10.834], [6.419, 1.644, 10.845], [6.36, 4.869, 10.629], [-4.536, 7.968, 10.845], [9.123, 3.206, 10.847], [-0.93, 4.832, 11.342], [-0.968, 7.899, 11.343], [2.037, -0.001, 11.416], [1.899, 3.199, 11.344], [1.733, 6.178, 11.416], [4.535, 1.633, 11.341], [4.571, 4.699, 11.344], [4.596, 7.924, 11.429], [7.317, 0.001, 11.434], [7.235, 3.352, 11.416], [-3.603, 6.333, 11.345], [-0.908, 1.605, 11.434], [-0.904, 7.943, 2.0], [1.827, 0.012, 2.0], [1.827, 3.165, 2.0], [1.827, 6.366, 2.0], [4.599, 4.766, 2.0], [1.827, 9.519, 2.0], [7.33, 3.189, 2.0], [7.33, 6.342, 2.0], [-0.904, 1.588, 2.0], [-2.393, 8.099, 12.69], [3.118, 1.436, 12.692], [2.441, 4.535, 12.69], [-0.045, 5.965, 12.691], [4.747, 7.661, 13.189], [7.009, 0.006, 13.193], [5.458, 3.564, 12.69], [7.943, 5.005, 12.691], [-0.761, 1.868, 13.194]], "held_atoms": [0, 1, 2, 3, 4, 5, 6, 7, 8, 9, 10, 11, 12, 13, 14, 15, 16, 17, 18, 19, 20, 21, 22, 23, 24, 25, 26, 27, 28, 29, 30, 31, 32, 33, 34, 35, 36, 37, 38, 39, 40, 41, 42, 43, 44, 45, 46, 47, 96, 97, 98, 99, 100, 101, 102, 103, 104], "kicked_atoms": [74], "direction_of_the_kick": [0, 0, 1], "moves_of_over_0.2_Å_by_the_end_of_the_trial_at_11.44_eV": {"N 73": [-0.13, 0.06, 0.15], "N 74": [1.22, -0.33, 4.48], "Ga 86": [-0.06, -0.08, 0.49], "Ga 87": [-0.09, -0.05, 0.25], "Ga 95": [-0.11, 0.07, 0.28], "F 106": [1.43, -0.01, 0.44], "F 107": [0.09, 0.2, 0.08], "F 111": [0.15, 0.16, -0.01], "F 113": [-1.57, 0.05, -0.1]}}, "run_times": ["r²SCAN relaxation in VASP (114 atoms): 793 s on 32 vCPUs (Intel Xeon).", "single point in VASP (r²SCAN), 6 runs (113 to 114 atoms): 144 to 2,234 s each on 32 vCPUs (AMD EPYC, Intel Xeon).", "single points of a free atom or molecule in VASP, in several spin states (r²SCAN) (1 atoms): 18 s on 16 vCPUs (AMD EPYC).", "a leg of a r²SCAN trajectory in VASP, 10 runs (114 atoms): 2,000 to 6,821 s each on 32 vCPUs (AMD EPYC, Intel Xeon).", "single points in VASP (r²SCAN, r²SCAN+rVV10, PBEsol, RPBE), 2 runs (113 to 114 atoms): 204 to 751 s each on 32 vCPUs (AMD EPYC).", "single points of a free atom or molecule in VASP, in several spin states (r²SCAN, r²SCAN+rVV10, PBEsol, RPBE) (1 atoms): 28 s on 16 vCPUs (AMD EPYC).", "r²SCAN single point in VASP, with Bader's charges by critic2 (114 atoms): 163 s on 32 vCPUs (Intel Xeon).", "single points in VASP (r²SCAN, HSE06), 2 runs (113 to 114 atoms): 804 to 1,566 s each on 32 vCPUs (AMD EPYC).", "single points of a free atom or molecule in VASP, in several spin states (r²SCAN, HSE06) (1 atoms): 52 s on 16 vCPUs (AMD EPYC)."]}